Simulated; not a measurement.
{"formula": "ZrPtAgIn", "space_group": "F-43m", "property": "band gap", "method": {"name": "HSE06, without phonons or spin–orbit coupling", "program": "dft", "known_error": "In our tests HSE06 closed several narrow gaps, of up to 0.3 eV, and an optical one of 0.75 eV. A zero can also be false where the real crystal has a lower symmetry."}, "values": {"band_gap_eV": 0.0, "band_gap_with_spin_orbit_eV": null}, "structure": {"cell": {"a": 6.664}, "sites": [["Zr", "4a", 0, 0, 0], ["Pt", "4c", 0.25, 0.25, 0.25], ["Ag", "4d", 0.75, 0.75, 0.75], ["In", "4b", 0.5, 0.5, 0.5]], "relaxed_in": "r²SCAN", "starting_structure": "a calculated one from the Alexandria database"}, "ground_state": {"method": "r²SCAN", "program": "dft", "energy_above_hull_meV_per_atom": 90, "band_gap_eV": 0.0, "band_gap_with_spin_orbit_eV": 0.0, "magnetic_order": "none"}, "notes_on_the_results": {"notes": ["HSE06 with spin–orbit coupling wasn't run, since so plain a metal would have no gap with it either."]}, "run_times": {"this_property": ["HSE06 single point with band energies (4 atoms, 6×6×6 k-mesh, bands at 2 k-points): 15 s on 16 vCPUs (AMD EPYC)."]}}